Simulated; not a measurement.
{"reaction": "Sn(OEt)4 + NH3 → Sn(NH2)(OEt)3 + EtOH", "what": "Exchange of OEt in tetraethoxotin with NH3, in the gas", "ligands": {"OEt": "ethoxo", "NH2": "amido"}, "about": "Each species is calculated as one uncharged molecule in vacuum, in its lowest form found, whatever its form in a real solid, liquid or vapour. Molecules are chosen to fill series, and some have never been made.", "series": ["Exchange of OEt in M(OEt)4 with NH3, in the gas", "Exchange of X in SnX4 with NH3, in the gas", "Exchange of OEt in Sn(OEt)4 with a co-reactant, in the gas"], "method": {"program": "The DFT code, in Gaussian basis sets, with all electrons and scalar relativity (X2C).", "structures": "Shapes, conformers and spins were searched with the learned potential OrbMol-v2. The lowest few of each spin were then relaxed in PBE0-D3(BJ), which also gave the harmonic vibrations. That used x2c-TZVPPall on C and H, and the energies' basis on other atoms.", "energies": "Single points on those structures, each with a search for lower electronic states, in x2c-TZVPPall (quadruple zeta from K on) with added diffuse functions, and with no counterpoise correction. Open shells are unrestricted, and so is a singlet where that lowers it. Each species has the spin that is lowest in ωB97M-V, which is the main method. ωB97M(2) is a double hybrid.", "CCSD(T)": "On restricted Hartree–Fock orbitals, in x2c-TZVPPall, plus MP2's change on going to x2c-QZVPPall with added diffuse functions. Hf to Hg instead have cc-pwCVTZ-PP and cc-pwCVQZ-PP, with core potentials. The valence is correlated, with any shells just under it, and the rest is frozen. It isn't extrapolated to a complete basis.", "thermal_terms": "An ideal gas at 1 bar, of rigid rotors with PBE0-D3(BJ)'s unscaled harmonic vibrations. The entropy of modes under about 100 cm⁻¹ is damped by Grimme's formula. Only one conformer counts, so entropies and free energies of floppy molecules are rough. All the methods share these terms, and the spin–orbit shift.", "charges_and_bond_orders": "Intrinsic charges and spin populations come from the DFT code's own form of intrinsic atomic orbitals, and bond orders are Wiberg–Mayer indices in similar orbitals.", "spin_orbit_coupling": "Its shift is that of self-consistent two-component PBE0, in a triple-zeta basis with spin–orbit core potentials on heavy atoms. A light degenerate radical has its first-order lowering instead, and a free F, Cl or Br atom has its hydride's shift plus that lowering (an atom's from the DFT code's built-in PBE atom)."}, "check_against_measurements": "This reaction counts as unchecked, as the check had too few cases like it. On 30 measured exchange enthalpies (nearly all the mean, per ligand, of replacing all of a centre's halides, methyls or hydrides with HF or water), ωB97M-V is off by a mean of 5 kJ/mol (11%), and passes the marks that were set beforehand.", "check_of_the_search": "Of 139 random reactions that were searched again, with 2.5 times the effort and other random starts, 0 of 263 species and 2 of 32 saddles came out over 4 kJ/mol lower. The largest fall in a barrier was 41 kJ/mol (13%). The reaction enthalpies moved by a mean of 0.1 kJ/mol (0.04%). That leaves out 1 whose repeat hadn't ended.", "products_less_reactants": {"enthalpy_at_298_K_kJ_per_mol": {"ωB97M-V": 23.2, "PBE0-D3(BJ)": 20.9, "r²SCAN-D4": 28.6, "ωB97M(2)": 24.7, "CCSD(T)": 23.7}, "agreement": "The 5 values agree on its sign. They span 8 kJ/mol, or 33% of ωB97M-V's.", "its_parts_kJ_per_mol": {"ωB97M-V electronic energy": 23.2, "spin–orbit shift": 0.0, "PBE0-D3(BJ) zero-point energy": 3.2, "heating to 298 K": -3.1}, "PBE0-D3(BJ)_entropy_at_298_K_J_per_mol_K": 36, "ωB97M-V_Gibbs_energy_at_1_bar_kJ_per_mol": {"298 K": 12, "500 K": 2, "700 K": -9}, "D3(BJ)_dispersion's_part_of_PBE0's_value_kJ_per_mol": 6.0}, "barrier": {"path": "One step, in the reactant's spin, in which one molecule of the co-reactant binds to the centre, and passes a hydrogen to the leaving ligand's donor atom. No other mechanism was searched, and one may be faster. Any complex of the two reactants isn't calculated here. Where a Lewis acid meets a base such as NH3 or H2O, the barrier from their complex can be higher by 100 kJ/mol or more.", "search": "It's the lowest found in 48 tries with the learned potential OrbMol-v2, refined in PBE0-D3(BJ). Only the potential's own saddle, which lies close by, was followed downhill to both sides.", "check_against_measurements": "This kind of step is unchecked, as the check had no such case. A check on 9 measured activation energies (of β-hydride elimination from alkyls of B, Al and Ga, and of the decay of SiH4, Si2H6 and GeH4) missed its marks, as only 5 gave a saddle in PBE0. With ωB97M-V added for such saddles, 9 of the same cases give one, and ωB97M-V is off by a mean of 10 kJ/mol (6.3%), and most on Si2H6, whose saddle lies under its products. Its changes between like molecules are 83% off, and too few are clear for a verdict.", "notes": ["In enthalpy the saddle lies below the separate products, so parting those takes more than this barrier."], "from_the_separate_reactants_to_the_saddle_without_tunnelling": {"enthalpy_at_298_K_kJ_per_mol": {"ωB97M-V": 7.2, "PBE0-D3(BJ)": -0.6, "r²SCAN-D4": -4.4, "ωB97M(2)": 10.3, "CCSD(T)": 9.9}, "agreement": "The 5 values disagree on its sign. They span 15 kJ/mol, or 205% of ωB97M-V's.", "its_parts_kJ_per_mol": {"ωB97M-V electronic energy": 12.6, "spin–orbit shift": 0.1, "PBE0-D3(BJ) zero-point energy": 0.8, "heating to 298 K": -6.4}, "PBE0-D3(BJ)_entropy_at_298_K_J_per_mol_K": -163, "ωB97M-V_Gibbs_energy_at_1_bar_kJ_per_mol": {"298 K": 56, "500 K": 87, "700 K": 118}, "D3(BJ)_dispersion's_part_of_PBE0's_value_kJ_per_mol": -14.1}, "saddle_in_PBE0-D3(BJ)": {"imaginary_wavenumber_cm⁻¹": 1102, "breaking": [{"bond": "N–H", "length_Å": 1.273, "order": 0.46}, {"bond": "Sn–O", "length_Å": 2.197, "order": 0.36}], "forming": [{"bond": "O–H", "length_Å": 1.224, "order": 0.39}, {"bond": "Sn–N", "length_Å": 2.145, "order": 0.55}], "moving_hydrogen's_intrinsic_charge_e": 0.35, "centre's_intrinsic_charge_e": 1.75, "atoms_Å": "Sn 0.000 0.000 0.000; C -2.130 0.553 -2.781; C -1.902 -0.809 -2.160; O -1.658 -0.748 -0.777; H -2.395 0.459 -3.837; H -2.942 1.076 -2.269; H -1.222 1.158 -2.721; H -2.797 -1.429 -2.294; H -1.080 -1.312 -2.685; C 3.051 -1.156 -1.578; C 2.436 0.220 -1.704; O 1.026 0.176 -1.657; H 2.669 -1.821 -2.354; H 2.820 -1.598 -0.606; H 4.139 -1.103 -1.670; H 2.698 0.658 -2.673; H 2.831 0.884 -0.929; C 3.264 0.036 2.088; C 2.093 0.958 2.325; O 1.416 1.252 1.120; H 2.913 -0.927 1.716; H 3.957 0.466 1.362; H 3.806 -0.136 3.020; H 2.443 1.907 2.750; H 1.407 0.499 3.045; C 0.277 -3.480 0.268; C -0.358 -2.605 1.326; O 0.256 -1.334 1.414; H 0.136 -3.047 -0.726; H 1.347 -3.593 0.449; H -0.179 -4.473 0.264; H -1.430 -2.510 1.129; H -0.241 -3.067 2.313; N -0.820 1.856 0.694; H 0.366 1.881 1.154; H -1.083 2.513 -0.028; H -1.594 1.756 1.336"}}, "rates": {"method": "Transition-state theory for this one path, with no tunnelling or recrossing, for a free precursor molecule in 100 Pa of the co-reactant. It's capped where the step or its reverse would outrun the collisions of hard spheres 5 Å across. Where the two bind by over about 90 kJ/mol, most of the precursor can be held as their complex, and reacts more slowly than this. It's the forward rate alone, in the high-pressure limit, so a small molecule at a reactor's pressure can be far slower, and a surface far faster. The rates aren't checked against measurements, and an error of 10 kJ/mol changes one 8-fold at 300 °C. The methods share their entropies, whose error can be tenfold too, and isn't in the spread.", "200 °C": {"log10_of_the_rate_per_s": {"ωB97M-V": 0.8, "PBE0-D3(BJ)": 1.7, "r²SCAN-D4": 2.1, "ωB97M(2)": 0.5, "CCSD(T)": 0.5}, "spread_across_methods_in_powers_of_ten": 1.6, "in_ωB97M-V": {"set_by": "the saddle", "ΔH_kJ_per_mol": 7, "log10_of_the_prefactor_of_exp(−ΔH/RT)_per_s": 1.6}}, "300 °C": {"log10_of_the_rate_per_s": {"ωB97M-V": 1.1, "PBE0-D3(BJ)": 1.8, "r²SCAN-D4": 2.1, "ωB97M(2)": 0.8, "CCSD(T)": 0.8}, "spread_across_methods_in_powers_of_ten": 1.3, "in_ωB97M-V": {"set_by": "the saddle", "ΔH_kJ_per_mol": 8, "log10_of_the_prefactor_of_exp(−ΔH/RT)_per_s": 1.8}}, "400 °C": {"log10_of_the_rate_per_s": {"ωB97M-V": 1.3, "PBE0-D3(BJ)": 1.9, "r²SCAN-D4": 2.2, "ωB97M(2)": 1.1, "CCSD(T)": 1.1}, "spread_across_methods_in_powers_of_ten": 1.1, "in_ωB97M-V": {"set_by": "the saddle", "ΔH_kJ_per_mol": 9, "log10_of_the_prefactor_of_exp(−ΔH/RT)_per_s": 2.0}}}, "species": [{"species": "Sn(OEt)4", "name": "tetraethoxotin", "formula": "C8H20O4Sn", "spin": "singlet", "starts_relaxed": {"by the learned potential": 64, "by DFT, until clearly higher": 2}, "in_PBE0-D3(BJ)": {"bonds_to_the_centre": [{"ligand": "OEt", "count": 4, "distances_Å": {"Sn–O": 1.949}, "bond_order": 0.73, "relaxed_force_constant_N_per_m": 326, "ligand's_intrinsic_charge_e": -0.45}], "angles_degrees": {"O–Sn–O": [105, 118]}, "centre's_charge_e": {"intrinsic": 1.8, "Bader": 2.44}, "dipole_moment_D": 0.01, "highest_filled_level_eV": -7.68, "orbital_gap_eV": 6.63, "zero_point_energy_kJ_per_mol": 736.0, "entropy_at_298_K_J_per_mol_K": 598, "strongest_harmonic_infrared_bands_[cm⁻¹,km/mol]": [[579, 154], [1099, 343], [1128, 522], [3021, 220], [3109, 184]], "atoms_Å": "Sn 0.000 0.000 0.000; C -3.159 0.244 -1.198; C -2.595 -1.103 -0.807; O -1.646 -1.017 0.240; H -3.925 0.132 -1.968; H -3.603 0.742 -0.335; H -2.379 0.896 -1.606; H -3.395 -1.751 -0.437; H -2.156 -1.593 -1.684; C 2.800 0.587 -1.815; C 1.446 0.576 -2.487; O 0.526 -0.294 -1.854; H 3.216 -0.421 -1.768; H 2.732 0.977 -0.795; H 3.497 1.225 -2.363; H 1.540 0.217 -3.516; H 1.043 1.595 -2.531; C -1.238 2.099 2.354; C -0.059 2.516 1.505; O -0.080 1.936 0.214; H -2.178 2.340 1.855; H -1.222 1.022 2.552; H -1.217 2.609 3.320; H 0.877 2.273 2.021; H -0.074 3.599 1.349; C 1.583 -2.921 0.662; C 1.203 -1.989 1.789; O 1.203 -0.627 1.400; H 0.847 -2.884 -0.148; H 2.557 -2.652 0.250; H 1.628 -3.954 1.015; H 0.225 -2.273 2.195; H 1.929 -2.069 2.603"}}, {"species": "NH3", "name": "ammonia", "formula": "H3N", "smiles": "N", "spin": "singlet"}, {"species": "Sn(NH2)(OEt)3", "name": "amidotriethoxotin", "formula": "C6H17NO3Sn", "spin": "singlet", "starts_relaxed": {"by the learned potential": 56, "by DFT, until clearly higher": 3}, "in_PBE0-D3(BJ)": {"bonds_to_the_centre": [{"ligand": "NH2", "count": 1, "distances_Å": {"Sn–N": 2.002}, "bond_order": 0.87, "relaxed_force_constant_N_per_m": 282, "ligand's_intrinsic_charge_e": -0.34}, {"ligand": "OEt", "count": 3, "distances_Å": {"Sn–O": 1.954}, "bond_order": 0.71, "relaxed_force_constant_N_per_m": 321, "ligand's_intrinsic_charge_e": -0.48}], "angles_degrees": {"N–Sn–O": [105, 111, 113], "O–Sn–O": [104, 109, 115]}, "centre's_charge_e": {"intrinsic": 1.75, "Bader": 2.38}, "dipole_moment_D": 0.52, "highest_filled_level_eV": -7.64, "orbital_gap_eV": 6.61, "zero_point_energy_kJ_per_mol": 619.4, "entropy_at_298_K_J_per_mol_K": 556, "strongest_harmonic_infrared_bands_[cm⁻¹,km/mol]": [[575, 132], [1100, 226], [1128, 264], [1140, 127], [3129, 97]], "atoms_Å": "Sn 0.000 0.000 0.000; N 1.340 0.211 -1.473; H 0.918 0.511 -2.342; H 2.062 0.875 -1.228; C 1.471 1.000 3.809; C 0.346 0.677 2.855; O 0.769 0.939 1.531; H 2.338 0.370 3.605; H 1.773 2.043 3.703; H 1.156 0.834 4.842; H 0.051 -0.373 2.976; H -0.534 1.288 3.091; C 1.737 -2.596 1.601; C 0.762 -2.800 0.462; O -0.306 -1.872 0.486; H 2.216 -1.614 1.539; H 2.524 -3.353 1.573; H 1.226 -2.665 2.563; H 0.308 -3.793 0.533; H 1.295 -2.757 -0.496; C -3.075 0.048 1.410; C -2.944 0.034 -0.096; O -1.754 0.649 -0.554; H -4.038 -0.367 1.717; H -2.296 -0.566 1.873; H -2.999 1.066 1.795; H -3.766 0.596 -0.549; H -3.010 -0.997 -0.464"}}, {"species": "EtOH", "name": "ethanol", "formula": "C2H6O", "smiles": "CCO", "spin": "singlet"}], "run_times": ["search over shapes, conformers and spins, with the learned potential OrbMol-v2, 4 runs (4 to 33 atoms): 11 to 1,170 s each on 4 vCPUs (AMD EPYC).", "PBE0-D3(BJ) relaxations and vibrations, in the DFT code, 2 runs (28 to 33 atoms): 414 to 442 s each on 16 vCPUs (AMD EPYC).", "single points in four functionals, with PBE0's charges and bond orders, in the DFT code, 3 runs (28 to 37 atoms): 160 to 309 s each on 16 vCPUs (AMD EPYC).", "PBE0-D3(BJ) relaxations and vibrations, in the DFT code, 2 runs (4 to 9 atoms): 7 to 13 s each on 4 vCPUs (AMD EPYC).", "single points in four functionals, with PBE0's charges and bond orders, in the DFT code, 2 runs (4 to 9 atoms): 15 to 28 s each on 4 vCPUs (AMD EPYC).", "PBE0 single points without and with spin–orbit coupling, in the DFT code, 2 runs (33 to 37 atoms): 32 to 45 s each on 16 vCPUs (AMD EPYC).", "CCSD(T) in a triple-zeta basis, and MP2 in a quadruple-zeta one, in the DFT code, 2 runs (33 to 37 atoms): 60 to 101 s each on one H200.", "PBE0 single points without and with spin–orbit coupling, in the DFT code, 2 runs (4 to 9 atoms): 3 to 4 s each on 4 vCPUs (AMD EPYC).", "CCSD(T) in a triple-zeta basis, and MP2 in a quadruple-zeta one, in the DFT code (4 atoms): 3 s on 4 vCPUs (AMD EPYC).", "PBE0 single points without and with spin–orbit coupling, in the DFT code (28 atoms): 29 s on 8 vCPUs (AMD EPYC).", "CCSD(T) in a triple-zeta basis, and MP2 in a quadruple-zeta one, in the DFT code (28 atoms): 54 s on one H100.", "CCSD(T) in a triple-zeta basis, and MP2 in a quadruple-zeta one, in the DFT code (9 atoms): 7 s on 8 vCPUs (AMD EPYC).", "search for the saddle point, with the learned potential OrbMol-v2 (37 atoms): 2,207 s on 4 vCPUs (AMD EPYC).", "PBE0-D3(BJ) saddle search and vibrations, in the DFT code (37 atoms): 335 s on 16 vCPUs (AMD EPYC)."]}